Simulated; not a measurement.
{"formula": "C13H14BrNO3", "space_group": "C2", "property": "spin–orbit splittings at the band edges", "method": {"name": "r²SCAN with spin–orbit coupling", "program": "dft", "known_error": "In our tests on 11 semiconductors with no atom heavier than tellurium, r²SCAN's split-off energies were typically 5% under the measured ones (in Carrier and Wei, arXiv:cond-mat/0403409), while its gaps are usually too narrow, and its spin splittings have had only one test against measurement (Sakano et al., arXiv:1205.3005)."}, "notes": ["The bands, and so the gap, were made self-consistent with spin–orbit coupling, with no atom moved.", "Coordinates of k are in the reciprocal axes of the conventional cell.", "The remaining notes are on the crystal's structure and ground state.", "In a crystal of molecules, the gap in r²SCAN+rVV10 was typically 35 to 45% narrower than by G₀W₀ in our tests."], "structure": {"cell": {"a": 20.498, "b": 5.743, "c": 11.565, "beta": 115.88}, "sites": [["C", "4c", 0.0344, 0, 0.3093], ["C", "4c", 0.0374, 0.1687, 0.2254], ["C", "4c", 0.0705, 0.7897, 0.322], ["C", "4c", 0.0777, 0.1281, 0.1568], ["C", "4c", 0.1103, 0.7485, 0.2527], ["C", "4c", 0.1095, 0.7742, 0.9579], ["C", "4c", 0.1149, 0.9185, 0.1706], ["C", "4c", 0.1566, 0.881, 0.092], ["C", "4c", 0.1855, 0.4782, 0.7247], ["C", "4c", 0.205, 0.5294, 0.062], ["C", "4c", 0.2137, 0.5952, 0.6384], ["C", "4c", 0.2158, 0.3953, 0.5535], ["C", "4c", 0.2168, 0.2328, 0.7416], ["H", "4c", 0.0036, 0.0317, 0.3637], ["H", "4c", 0.0085, 0.3316, 0.2138], ["H", "4c", 0.0531, 0.7518, 0.9395], ["H", "4c", 0.0677, 0.6575, 0.3866], ["H", "4c", 0.0806, 0.2603, 0.0919], ["H", "4c", 0.1127, 0.8756, 0.8809], ["H", "4c", 0.1397, 0.5864, 0.265], ["H", "4c", 0.1652, 0.3801, 0.4655], ["H", "4c", 0.1785, 0.0474, 0.079], ["H", "4c", 0.1809, 0.7426, 0.5853], ["H", "4c", 0.1816, 0.1009, 0.7524], ["H", "4c", 0.1963, 0.5674, 0.8136], ["H", "4c", 0.2316, 0.1604, 0.3022], ["H", "4c", 0.239, 0.9088, 0.4718], ["O", "4c", 0.14, 0.5477, 0.9588], ["O", "4c", 0.2245, 0.1861, 0.6279], ["O", "4c", 0.2456, 0.3672, 0.0744], ["N", "4c", 0.2149, 0.7093, 0.1442], ["Br", "4c", 0.0786, 0.4578, 0.6339]], "relaxed_in": "r²SCAN+rVV10", "starting_structure": "a measured one from the Crystallography Open Database"}, "values": {"r²SCAN_gap_without_the_coupling_eV": 4.4, "r²SCAN_gap_with_the_coupling_eV": 4.4, "valence_top_at": "near k = (0.42, 0, −0.54)", "conduction_bottom_at": "zone-boundary point k = (1, 0, 0)", "valence_spin_splitting_meV": 4, "valence_spin_splitting_coefficient_α_eV_Å": "under 0.05", "conduction_spin_splitting_meV": 0, "conduction_spin_splitting_coefficient_α_eV_Å": "under 0.05"}, "ground_state": {"method": "r²SCAN+rVV10", "program": "dft", "energy_above_hull_meV_per_atom": 235, "magnetic_order": "none"}, "notes_on_the_results": {"notes": ["Without the coupling, neither edge is a threefold level that lies clear of the other bands, so no split-off energy is given.", "Spins at the valence edge: the band's two branches lie 3.8 meV apart. The edge lies 0.133 Å⁻¹ from the zone-boundary point k = (0, 0, 0.5), where time reversal makes them meet, and 3.3 meV higher than the band there. Near that point they have no splitting that is linear in k, or one with a coefficient under 0.05 eV Å. The fit gives about 0.020, which is too small to be resolved here.", "Spins at the conduction edge: the band's two branches lie within 1 meV of each other. Near the zone-boundary point k = (1, 0, 0) they have no splitting that is linear in k, or one with a coefficient under 0.05 eV Å. The fit gives about 0.013, which is too small to be resolved here.", "The remaining notes are on the crystal's structure and ground state.", "Its volume ends 5% smaller than in the measured structure from which it began. The calculation leaves out thermal and zero-point expansion."]}, "run_times": {"this_property": ["r²SCAN single point, 2 runs (64 atoms): 11 s (20 k-points) and 39 s (80 k-points) on 16 vCPUs (Intel Xeon).", "r²SCAN single point with band energies, 3 runs (64 atoms, 20 k-points): from 22 s (bands at 17 k-points) to 39 s (bands at 34 k-points) on 16 vCPUs (Intel Xeon), summing to 87 s.", "r²SCAN+SOC single point with band energies (64 atoms, 20 k-points, with a search for the band edges over many further k-points): 3.0 min on 16 vCPUs (Intel Xeon).", "Together these used 84 vCPU-minutes."]}}